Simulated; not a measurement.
{"formula": "Ba2GaNbO6", "space_group": "R-3m", "property": "band gap", "method": {"name": "HSE06, without phonons or spin–orbit coupling, but for the values that name the coupling", "program": "dft"}, "values": {"band_gap_eV": 4.63, "gap_type": "direct", "valence_top_at": "Γ", "conduction_bottom_at": "Γ", "least_direct_gap_eV": 4.63, "band_gap_with_spin_orbit_eV": 4.63}, "structure": {"cell": {"a": 5.797, "c": 28.47}, "sites": [["Ba", "6c", 0, 0, 0.1285], ["Ba", "6c", 0, 0, 0.2827], ["Ga", "6c", 0, 0, 0.4054], ["Nb", "3a", 0, 0, 0], ["Nb", "3b", 0, 0, 0.5], ["O", "18h", 0.1544, 0.8456, 0.4565], ["O", "18h", 0.1639, 0.8361, 0.0398]], "relaxed_in": "r²SCAN", "starting_structure": "a calculated one from the Alexandria database"}, "ground_state": {"method": "r²SCAN", "program": "dft", "energy_above_hull_meV_per_atom": 45, "band_gap_eV": 3.58, "magnetic_order": "none"}, "notes_on_the_results": {"notes": ["Spin–orbit coupling doesn't change the gap in r²SCAN on this structure, and so is taken not to change HSE06's.", "The remaining notes are on the crystal's structure and ground state.", "The crystal lies 45 meV per atom above another structure of this formula, one from Alexandria in space group Fm-3m."], "on_the_method": {"known_error": "In our tests on 35 oxides of early transition metals to which it gave over 4 eV, HSE06's gap was always wider than the measured one, mostly an edge of absorption, by 1.0 eV on average."}}, "run_times": {"this_property": ["HSE06 single point with band energies (20 atoms, 25 k-points, bands at 3 k-points): 21 s on 16 vCPUs (AMD EPYC).", "r²SCAN+SOC single point with band energies (20 atoms, 32 k-points, with a search for the band edges over many further k-points): 11 s on 16 vCPUs (AMD EPYC).", "Together these used 8.5 vCPU-minutes.", "Of these, the runs added for a study of the band edges with spin–orbit coupling (methods run: r²SCAN+SOC) used 2.9 vCPU-minutes.", "A calculation may also rest on runs that weren't added for it."]}}